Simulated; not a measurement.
{"property": "core-level binding energies and their shifts (XPS)", "surface": "bare Cu(111)", "species": "GeI4 (germanium tetraiodide), after a reaction on the surface. It is split into GeI (bonded to the surface's Cu) and 3 × I (bonded to the surface's Cu). Within the adsorbate 3 Ge–I bonds opened.", "structure_from": "r²SCAN+rVV10 in our DFT code relaxed it, after a search with a learned potential. That search was for the whole adsorbate and met this product on the way, so other products may lie lower, and the barrier to it wasn't calculated. In that functional it lies at -5.39 eV from the clean slab and the free adsorbate.", "series": ["Core levels of the products of the adsorption of compounds of Ge on bare Cu(111), changing the ligands", "Core levels of the products of the adsorption of the compounds MI4 on bare Cu(111), changing the central atom M"], "slab": "The slab was cut from the bulk crystal, with 4 atomic layers. The lowest 2 are held at the bulk's places. Here its cell has 64 Cu, Ge and 4 I in all, on 0.88 nm², which makes 1.14 of the added species per nm².", "definition": "A binding energy is the energy that takes one electron out of that atom's core shell, with the other electrons relaxed and the nuclei held, as in the main line of an X-ray photoelectron spectrum (XPS). It counts from the Fermi level. For a shift from a gas, the clean face's work function is added. A shift is this line less the other, so that a positive one is a higher binding energy. Its initial-state part is the change in the depth of the shell's Kohn–Sham level without a hole, and its final-state part is the rest, which is negative where the hole is better screened. Satellites, multiplets and vibrations are left out.", "method": "Plane-wave PAW DFT in VASP 6.6.1, in r²SCAN, RPBE and PBEsol, all on that one structure, with a cutoff of 450 eV, real-space projectors, Gaussian smearing of 0.15 eV, a shifted 4×4 mesh, and the Coulomb kernel cut off across the vacuum. The PAW files are Cu, Ge_d and I. Each energy is the difference of two self-consistent total energies, with and without the hole (ΔSCF). The hole is spherical and has no spin, and the rest of the core is frozen. The runs have no spin. The electron goes to the Fermi level. Our own classical correction, for a charge and its mirror image with the calculated dipole, takes out the repulsion of the hole's periodic images. Ge's 3d shell is in the valence, so a hole in its 3p shell stands in for one in 3d. Charges are Bader's, from critic2, and count the hole's own. They're only a rough guide to a shift, since a hole makes its atom's basin swell, and the border between two atoms of one element moves easily. So a species' gain of Bader electrons overstates what the hole draws from the slab, most of all where its atom is bonded to the surface. A bond here is a distance within about 0.4 Å of the sum of two covalent radii.", "scale": "The calculation gives only differences, so each functional is made to match one measured line of each element, which no shift depends on: Ge 3d5/2 at 36.85 eV in GeH4 gas (our estimate from the unresolved doublet's 36.9 eV in Perry and Jolly, 1973, on a later calibration); I 3d5/2 at 627.56 eV in HI gas (as given by Beach, 1985); Cu 2p3/2 at 932.7 eV from the Fermi level in copper (as given by the X-Ray Data Booklet).", "known_errors": "Our lab check was on faces of metals, clean and with atoms or small molecules. r²SCAN missed 19 measured shifts of the substrate's own top atoms by 0.07 eV on average, or 20% of their mean size (RPBE by 0.06 eV and PBEsol by 0.06 eV), and by 0.1 at most, and had the right sign in 15 of the 15 of 0.2 eV or more. It missed 34 binding energies by 0.20 eV on average, or 0.05% (RPBE by 0.26 eV and PBEsol by 0.27 eV), and by 0.7 at most. In a change of those from one species or surface to another it missed by 0.29 eV, or 23% of the changes' mean size. That met our own marks. It had no case like this one, with such a species on this sort of substrate, so these values' errors may be larger. On the molecules by which we chose the PAW files, r²SCAN's shifts differed on average from those of all-electron PySCF, whose whole core relaxes, by 0.04 eV for Ge (1%; 5 molecules; 0.10 eV in the final-state part alone), 0.05 eV for I (1%; 3 molecules; 0.32 eV in the final-state part alone) and 0.09 eV for Cu (16%; 3 molecules; 0.10 eV in the final-state part alone). In tests on Al, Cu or Ru, a line moved by 0.02 eV on average and 0.07 at most with the holes twice as far apart, at the same coverage (6 holes, in PBEsol); by 0.01 eV on average and 0.02 at most with a finer k-mesh (6 holes, in PBEsol); by 0.04 eV on average and 0.14 at most with a cutoff of 600 eV and exact projectors (6 holes, in r²SCAN). At the top of a tall species the holes' distance moved one by 0.11 eV. No thicker slab of a metal was tested. No shift of a surface species from a free molecule was checked against measurements, and such a one also has the error of the face's vacuum level. The lines are for this coverage, and include the field of the species in the other cells. In three PBEsol tests outside metals, a quarter of the coverage moved a line by 0.14 to 0.37 eV, or 14 to 27% of the species' change to the vacuum level. A line also depends on its structure: bonds 0.02 Å shorter moved one molecule's Hf 4f by 0.22 eV.", "substrate": {"about": "Its own lines are of a hole in a supercell of 64 atoms of the bulk crystal, at the slab's calculated lattice. The scales' crystals have lattices of their own, so even a pure metal's line can differ a little from the one that sets its scale.", "binding_energy_eV": {"Cu 2p3/2": {"r²SCAN": 932.8, "RPBE": 932.81, "PBEsol": 932.81}}, "clean_face's_work_function_eV": {"r²SCAN": 4.85, "RPBE": 4.61, "PBEsol": 4.92}, "work_function_with_the_species_in_r²SCAN_eV": 4.64}, "lines": [{"line": "Ge 3d5/2", "atom": "Ge1", "which_is": "Ge, bonded to 3 Cu of the surface", "atoms_like_it_with_itself": 1, "bond_lengths_ang": {"surface Cu": [2.37, 2.39, 2.68]}, "height_over_the_clean_face's_outermost_heavy_atom_ang": 1.9, "binding_energy_eV": {"r²SCAN": 28.72, "RPBE": 28.92, "PBEsol": 28.95}, "shifts": [{"from": "free GeI4's Ge bonded to 4 I", "eV": {"r²SCAN": -4.46, "RPBE": -4.31, "PBEsol": -4.06}, "initial-state_part_in_r²SCAN_eV": -1.76, "final-state_part_in_r²SCAN_eV": -2.7}], "in_r²SCAN": {"bader_charge_without_and_with_the_hole_e": [0.3, 0.0], "species'_gain_of_bader_electrons_with_the_hole": 1.22, "correction_for_the_hole's_images_already_included_eV": 0.0}}, {"line": "I 3d5/2", "atom": "I2", "which_is": "I, bonded to 3 Cu of the surface", "atoms_like_it_with_itself": 4, "bond_lengths_ang": {"surface Cu": [2.64, 2.67, 2.67]}, "height_over_the_clean_face's_outermost_heavy_atom_ang": 2.2, "binding_energy_eV": {"r²SCAN": 619.33, "RPBE": 619.41, "PBEsol": 619.39}, "shifts": [{"from": "free GeI4's I bonded to Ge", "eV": {"r²SCAN": -2.24, "RPBE": -2.32, "PBEsol": -2.11}, "initial-state_part_in_r²SCAN_eV": 0.15, "final-state_part_in_r²SCAN_eV": -2.39}], "in_r²SCAN": {"bader_charge_without_and_with_the_hole_e": [-0.3, 0.06], "species'_gain_of_bader_electrons_with_the_hole": 0.75, "range_of_the_like_atoms'_initial-state_shifts_from_this_one_eV": [-0.04, 0.23], "correction_for_the_hole's_images_already_included_eV": -0.01}}, {"line": "Cu 2p3/2", "atom": "Cu3", "which_is": "surface Cu bonded to 9 Cu, and to Ge and I of the species", "atoms_like_it_with_itself": 1, "bond_lengths_ang": {"Cu": "2.47 to 2.57", "species Ge": [2.68], "species I": [2.75]}, "height_over_the_clean_face's_outermost_heavy_atom_ang": 0.0, "binding_energy_eV": {"r²SCAN": 932.82, "RPBE": 932.82, "PBEsol": 932.83}, "shifts": [{"from": "the substrate's own line", "eV": {"r²SCAN": 0.02, "RPBE": 0.01, "PBEsol": 0.02}, "initial-state_part_in_r²SCAN_eV": -0.1, "final-state_part_in_r²SCAN_eV": 0.12}], "in_r²SCAN": {"bader_charge_without_and_with_the_hole_e": [0.05, 0.56], "correction_for_the_hole's_images_already_included_eV": 0.0}}, {"line": "Cu 2p3/2", "atom": "Cu4", "which_is": "surface Cu bonded to 9 Cu, and to I of the species", "atoms_like_it_with_itself": 11, "bond_lengths_ang": {"Cu": "2.48 to 2.55", "species I": [2.71]}, "height_over_the_clean_face's_outermost_heavy_atom_ang": 0.0, "binding_energy_eV": {"r²SCAN": 932.72, "RPBE": 932.72, "PBEsol": 932.72}, "shifts": [{"from": "the substrate's own line", "eV": {"r²SCAN": -0.08, "RPBE": -0.09, "PBEsol": -0.09}, "initial-state_part_in_r²SCAN_eV": -0.26, "final-state_part_in_r²SCAN_eV": 0.18}], "in_r²SCAN": {"bader_charge_without_and_with_the_hole_e": [0.08, 0.58], "range_of_the_like_atoms'_initial-state_shifts_from_this_one_eV": [-0.1, 0.09], "correction_for_the_hole's_images_already_included_eV": 0.0}}, {"line": "Cu 2p3/2", "atom": "Cu5", "which_is": "surface Cu bonded to 9 Cu, and to Ge of the species", "atoms_like_it_with_itself": 2, "bond_lengths_ang": {"Cu": "2.46 to 2.59", "species Ge": [2.39]}, "height_over_the_clean_face's_outermost_heavy_atom_ang": 0.0, "binding_energy_eV": {"r²SCAN": 932.97, "RPBE": 932.98, "PBEsol": 932.98}, "shifts": [{"from": "the substrate's own line", "eV": {"r²SCAN": 0.17, "RPBE": 0.17, "PBEsol": 0.17}, "initial-state_part_in_r²SCAN_eV": 0.16, "final-state_part_in_r²SCAN_eV": 0.01}], "in_r²SCAN": {"bader_charge_without_and_with_the_hole_e": [-0.07, 0.42], "range_of_the_like_atoms'_initial-state_shifts_from_this_one_eV": [0.0, 0.09], "correction_for_the_hole's_images_already_included_eV": 0.0}}], "agreement_of_the_functionals": {"shifts_whose_sign_they_agree_on": 3, "shifts_whose_sign_they_disagree_on": 0, "other_shifts_within_0.1_eV_of_zero_in_one_or_more": 2, "their_mean_span": "0.12 eV, or 9% of the shifts' mean size"}, "clean_face's_top_atoms'_binding_energies_in_r²SCAN_eV": ["Cu bonded to 9 Cu, 0.0 Å deep: 932.48", "Cu bonded to 12 Cu, 2.0 Å deep: 932.77"], "structure": {"about": "In Å, with z along the outward normal. The atoms with lines are numbered, and the rest of the species and the slab's nearest atoms follow.", "cell_ang": [[10.07, 0.0, 0.0], [-5.035, 8.721, 0.0], [0.0, 0.0, 19.0]], "atoms": ["Ge1 0.00 0.00 0.00", "I2 2.10 4.59 0.32", "Cu3 -1.68 0.90 -1.88", "Cu4 2.05 -1.24 -1.89", "Cu5 -0.49 -1.26 -1.98", "I 4.70 0.27 0.32", "I -1.73 2.42 0.41", "I 1.84 -2.70 0.38", "Cu 0.87 0.95 -1.99", "Cu -0.44 -2.72 -3.96", "Cu -1.70 -0.51 -3.97", "Cu -2.95 -1.25 -1.96", "Cu 3.34 5.30 -1.91", "Cu 0.84 -0.54 -3.98", "Cu 5.87 0.94 -1.92", "Cu 3.33 -0.53 -3.94", "Cu -2.94 1.65 -3.94", "Cu 0.79 -3.44 -1.91", "Cu 3.32 -3.42 -1.91", "Cu 3.33 0.95 -1.89", "Cu 2.09 -2.70 -3.96", "Cu -0.44 3.11 -1.90", "Cu 4.60 -1.25 -1.90", "Cu -0.43 1.66 -3.97", "Cu -2.97 3.12 -1.92", "Cu 0.80 5.30 -1.90", "Cu 2.08 3.10 -1.89", "Cu -2.95 -2.71 -3.97", "Cu -4.21 -0.53 -3.96", "Cu -0.43 6.02 -3.91", "Cu 2.12 1.68 -3.95"]}, "run_times": ["the ground state of a slab in VASP, in PBEsol and then RPBE and then r²SCAN (69 atoms): 2,068 s on 16 vCPUs (AMD EPYC).", "a core hole of a slab in VASP, in PBEsol and then RPBE and then r²SCAN, 5 runs (69 atoms): 1,756 to 3,425 s each on 16 vCPUs (AMD EPYC)."]}